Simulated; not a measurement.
{"formula": "La3Re2O10", "space_group": "C2/m", "property": "electronic permittivity and Born charges", "method": {"name": "HSE06 perturbation theory, with the ions held, on the structure from r²SCAN, in its magnetic order and averaged over that order's domains", "program": "dft", "known_error": "In our tests of HSE06 on 15 magnetic insulators, beside four in which it gave no value or didn't finish, the electronic permittivity was typically 6% from the measured one, and no crystal's mean error was much over 10%, except in two compounds of Eu, whose values were 20 and 51% too high, but no tested crystal had a moment on a 4d or 5d metal."}, "notes": ["The indices and the reflectance, at normal incidence, hold well below the gap and above the vibrations, and the polarisability is by Clausius and Mossotti's relation. A single permittivity is a mean over directions, and the single index and the reflectance follow from the mean electronic permittivity. The principal indices are listed lowest first, and the birefringence is their spread.", "Tensors have x along a and y in the plane of a and b, and a Born tensor is that of the atom at its site's listed position, with a row for each direction of the field. An element's sites are numbered in the structure's order.", "The structure's stability wasn't tested in HSE06.", "The values leave out spin–orbit coupling.", "The remaining notes are on the crystal's structure and ground state.", "r²SCAN can choose the wrong magnetic order, or give one to a crystal that really has none."], "caution": "Some of these results are doubtful; see the notes after them.", "structure": {"cell": {"a": 7.898, "b": 7.853, "c": 7.134, "beta": 115.21}, "sites": [["La", "2a", 0, 0, 0], ["La", "4h", 0, 0.2581, 0.5], ["Re", "4i", 0.3659, 0, 0.8257], ["O", "4i", 0.0963, 0, 0.7195], ["O", "4i", 0.3289, 0, 0.5294], ["O", "4i", 0.354, 0, 0.096], ["O", "8j", 0.1336, 0.2648, 0.2122]], "relaxed_in": "r²SCAN", "starting_structure": "a measured one from the Crystallography Open Database"}, "values": {"electronic_permittivity": 5.53, "refractive_index": 2.35, "principal_refractive_indices": [2.117, 2.326, 2.589], "birefringence": 0.472, "reflectance_below_the_gap": 0.163, "electronic_polarisability_Å3_per_formula_unit": 28.8, "electronic_permittivity_tensor": [[4.74, 0, 0.71], [0, 5.41, 0], [0.71, 0, 6.44]], "born_charges_e": [{"site": "La1", "mean": 4.44, "tensor": [[5.45, 0, -1.51], [0, 5.86, 0], [-0.17, 0, 2.01]]}, {"site": "La2", "mean": 4.73, "tensor": [[3.95, 0, 0.53], [0, 4.78, 0], [-0.5, 0, 5.46]]}, {"site": "Re", "mean": 5.28, "tensor": [[4.36, 0, 0], [0, 6.28, 0], [-0.11, 0, 5.21]]}, {"site": "O1", "mean": -2.82, "tensor": [[-3.76, 0, -0.62], [0, -2.21, 0], [-1.72, 0, -2.5]]}, {"site": "O2", "mean": -2.69, "tensor": [[-1.84, 0, 0.39], [0, -2.57, 0], [1.34, 0, -3.66]]}, {"site": "O3", "mean": -1.65, "tensor": [[-2.58, 0, 0.57], [0, -1.05, 0], [0.46, 0, -1.33]]}, {"site": "O4", "mean": -2.53, "tensor": [[-1.43, 0.85, -0.06], [-0.25, -4.08, 0.26], [0.31, 2.67, -2.1]]}]}, "ground_state": {"method": "r²SCAN", "program": "dft", "energy_above_hull_meV_per_atom": 0, "magnetic_order": "antiferromagnetic"}, "notes_on_the_results": {"notes": ["Where the gap without exact exchange is narrow or closed, as it is here, HSE06's electronic permittivity can be far off.", "The remaining notes are on the crystal's structure and ground state.", "In r²SCAN, a gap as narrow as this crystal's is often half the real one, or less."]}, "run_times": {"this_property": ["HSE06 single point (30 atoms, 24 k-points, spin-polarised): 86 s on 16 vCPUs (AMD EPYC).", "HSE06 DFPT permittivity and Born charges with their ground state (30 atoms, 24 k-points, spin-polarised): 80 min on 32 vCPUs (AMD EPYC).", "Together these used 43 vCPU-hours."]}}